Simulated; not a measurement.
{"formula": "InS", "space_group": "R3m", "property": "phonon spectrum", "method": {"name": "harmonic phonons by finite displacements in r²SCAN+rVV10", "program": "The DFT code for the forces and phonopy 4.13 for the interpolation, with our own scripts for the force constants and sums", "known_error": "In our tests of r²SCAN on insulators without moments, the highest optical frequency at Γ, without any longitudinal shift, was typically 1.3% from the measured one (91 crystals) and the entropy at 298 K 1.2% (62), with nine in ten within about 6 and 4%, but one soft polar mode was 30% too low."}, "notes": ["The force constants are from frozen waves at 8 distinct wavevectors, on a superlattice that is at least 15 Å across.", "The LO–TO splitting is from Born charges and ε∞ found by perturbation theory with r²SCAN.", "The optical frequencies at Γ are without the shift of the longitudinal modes.", "The sums over the modes are given whether or not the crystal survives to each temperature, and leave out anharmonicity and thermal expansion.", "An instability between the calculated wavevectors could be missed, as could a weak one to a uniform strain.", "The Debye temperature is that of a Debye spectrum with the same mean frequency, and can lie far from the usual one, which rests on the sound waves.", "The dispersion's lines are in the reciprocal axes of the conventional cell, and run from Γ up to the wave that doubles the primitive cell. A point with * is interpolated, which is least sure for the lowest branches, and can make a real mode imaginary. At ζ = 0 the longitudinal modes have their shift for that direction.", "Wavevectors q are in the reciprocal axes of the conventional cell.", "The remaining notes are on the crystal's structure and ground state.", "The gap in r²SCAN+rVV10 is typically 20 to 30% too narrow, by our tests."], "values": {"has_imaginary_modes": false, "highest_frequency_cm-1": 324, "optical_frequencies_at_gamma_cm-1": [48, 48, 144, 256, 256, 258, 258, 265, 296], "highest_longitudinal_frequency_at_gamma_cm-1": 316, "frequencies_at_zone_boundary_cm-1": {"q = (0, 0, 3/2)": [22, 22, 37, 44, 44, 137, 254, 254, 260, 260, 289, 292], "q = (1/2, 0, 1/2)": [52, 58, 77, 83, 118, 156, 262, 266, 270, 270, 300, 324], "q = (0, 1/2, 1)": [55, 62, 76, 80, 120, 154, 265, 265, 267, 271, 302, 323]}, "dispersion_cm-1": {"(ζ, 0, 0)": {"ζ = 0": [0, 0, 0, 48, 48, 144, 256, 258, 258, 265, 296, 316], "ζ = 3/8*": [52, 57, 74, 85, 111, 150, 257, 265, 269, 272, 301, 323], "ζ = 3/4": [40, 48, 67, 77, 97, 143, 248, 261, 266, 275, 301, 317], "ζ = 9/8*": [33, 34, 52, 53, 69, 138, 252, 256, 262, 279, 290, 300], "ζ = 3/2": [55, 62, 76, 80, 120, 154, 265, 265, 267, 271, 302, 323]}, "(ζ, ζ, 0)": {"ζ = 0": [0, 0, 0, 48, 48, 144, 256, 258, 258, 265, 296, 316], "ζ = 1/6*": [43, 63, 77, 80, 97, 143, 249, 267, 270, 280, 296, 318], "ζ = 1/4": [52, 73, 87, 95, 111, 149, 257, 266, 280, 288, 298, 317], "ζ = 1/3*": [55, 68, 94, 104, 115, 153, 260, 261, 283, 298, 301, 312], "ζ = 1/2": [55, 62, 76, 80, 120, 154, 265, 265, 267, 271, 302, 323]}, "(0, 0, ζ)": {"ζ = 0": [0, 0, 0, 48, 48, 144, 256, 256, 258, 258, 283, 296], "ζ = 3/8*": [8, 8, 14, 47, 47, 143, 256, 256, 259, 259, 284, 296], "ζ = 3/4*": [15, 15, 26, 46, 46, 140, 255, 255, 260, 260, 285, 295], "ζ = 9/8*": [20, 20, 34, 45, 45, 138, 255, 255, 260, 260, 287, 293], "ζ = 3/2": [22, 22, 37, 44, 44, 137, 254, 254, 260, 260, 289, 292]}}, "density_of_states": {"bin_width_cm-1": 20, "percent_of_modes": [0, 3, 11, 12, 10, 6, 1, 8, 0, 0, 0, 0, 8, 21, 8, 10, 3]}, "mean_frequency_cm-1": 183, "mean_frequency_by_element_cm-1": {"In": 119, "S": 247}, "debye_temperature_of_the_mean_frequency_K": 351, "widest_gap_cm-1": 91, "branch_groups": [{"branches": 5, "range_cm-1": [0, 120], "kinetic_energy_percent": {"In": 83, "S": 17}}, {"branches": 1, "range_cm-1": [136, 156], "kinetic_energy_percent": {"In": 76, "S": 24}}, {"branches": 6, "range_cm-1": [247, 324], "kinetic_energy_percent": {"S": 82, "In": 18}}], "zero_point_energy_meV_per_atom": 34.0, "vibrational_free_energy_meV_per_atom": {"50 K": 33, "100 K": 28, "200 K": 8, "298 K": -23, "600 K": -159, "1000 K": -399}, "vibrational_entropy_J_per_K_mol_atoms": {"50 K": 5.3, "100 K": 13.1, "200 K": 25.6, "298 K": 34.4, "600 K": 51.1, "1000 K": 63.7}, "isochoric_heat_capacity_J_per_K_mol_atoms": {"50 K": 8.1, "100 K": 14.6, "200 K": 21.0, "298 K": 23.0, "600 K": 24.4, "1000 K": 24.8}, "isochoric_specific_heat_at_298_K_J_per_g_K": 0.313, "mean_on_site_force_constant_N_per_m": {"In": 141, "S": 126}, "rms_displacement_along_one_axis_at_298_K_Å": {"In": 0.118, "S": 0.114}, "rms_displacement_along_one_axis_at_0_K_Å": {"In": 0.043, "S": 0.053}, "rms_displacement_by_axis_at_298_K_Å": {"In": {"c": 0.132, "perpendicular to c": 0.11}, "S": {"c": 0.127, "perpendicular to c": 0.108}}}, "measured": ["Measured on InS (Pnnm): heat capacity 48.1 J/(mol K) (298 K).", "Measured on InS (Pnnm): heat capacity 49.5 J/(mol K).", "Measured on InS (Pnnm): highest zone-centre phonon 317.6 cm⁻¹ (single crystal, 300 K, Raman scattering).", "Measured on InS (Pnnm): standard entropy 67 J/(mol K) (298.15 K).", "Measured on InS (Pnnm): standard entropy 16.5 cal/(mol K) (298 K).", "Measured on InS (Pnnm): standard entropy 67 J/(mol K), or 33.5 J/(K·mol of atoms) (298.15 K)."], "structure": {"cell": {"a": 3.869, "c": 24.354}, "sites": [["In", "3a", 0, 0, 0], ["In", "3a", 0, 0, 0.1146], ["S", "3a", 0, 0, 0.2853], ["S", "3a", 0, 0, 0.4959]], "relaxed_in": "r²SCAN+rVV10", "starting_structure": "a calculated one from the Open Quantum Materials Database"}, "ground_state": {"method": "r²SCAN+rVV10", "program": "dft", "energy_above_hull_meV_per_atom": 14, "magnetic_order": "none"}, "notes_on_the_results": {"notes": ["The zone's boundary is listed only where a wave doubles the cell. The softest mode there has 79% of its kinetic energy on In and 21% on S, and moves the atoms mostly perpendicular to c.", "The remaining notes are on the crystal's structure and ground state.", "The crystal lies 14 meV per atom above another structure of this formula, a measured one (COD 1540925) in space group Pnnm."]}, "run_times": {"this_property": ["r²SCAN+rVV10 single point, 9 runs (4 atoms, 256 k-points): 8 to 14 s each on 4 vCPUs (AMD EPYC), summing to 1.9 min.", "r²SCAN+rVV10 single point, 48 runs: from 7 s (8 atoms, 128 k-points) to 16 s (16 atoms, 64 k-points) on 16 vCPUs, summing to 8.8 min.", "r²SCAN DFPT permittivity and Born charges with their ground state (4 atoms, 256 k-points, 1,372-point k-mesh for the density and further k-points of its own for the field's response): 77 s on 4 vCPUs (AMD EPYC).", "phonopy, phonon spectrum and thermal properties from given force constants (4 atoms): 1 s on 4 vCPUs (AMD EPYC).", "phonopy, phonon density of states from given force constants (4 atoms): 1 s on 4 vCPUs (AMD EPYC).", "phonopy, phonon dispersion from given force constants (4 atoms): 1 s on 4 vCPUs (AMD EPYC).", "Together these used 2.6 vCPU-hours."]}}